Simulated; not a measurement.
{"formula": "Li8Pb2Mn2O11", "space_group": "P1", "property": "orbital make-up of the electronic states", "method": {"name": "r²SCAN+U (U = 1.7 eV on Mn), with Löwdin's projections of the states", "program": "our DFT code", "known_error": "In our tests on eleven compounds of Cr to Ni, VASP's U, which acts on other orbitals than our DFT code's, gave the d states 1 to 9 points more of the valence edge, in one made the lowest empty state another band's, and moved the d states' centre up by up to 0.4 eV and the anion's p down by up to 0.6 in the five where those were compared, while another choice of orbitals often changes a share by 10 to 60% of itself."}, "notes": ["Our DFT code projects the states on free atoms' orbitals, made orthogonal by Löwdin's method, and our own script averages over energy, so counts and shares are approximate.", "A shell's centre is the mean energy of the middle 80% of its filled states, over all its element's atoms, and its marks are the means around their 10% and 90% points. Its count includes its share of the bonds, so a formally empty shell has one too.", "What a shell has below the lowest energy that is counted, as in the 2s bands of N, O and F, is left out, so its count can be short.", "Energies are from the valence-band top, and states are counted down to −12 eV, or −17 for Pb 6s. A shell may have gaps between its marks, so its centre is a mean and needn't be a level. Weight in a distant band can pull a mark far out, and the centre too.", "The U lowers the filled states of the shell that it acts on and raises the empty ones, so these figures depend on its size.", "The shares of the highest filled and the lowest empty state are means over any states that are degenerate with them. Those within 0.3 eV can differ, since a flatter band nearby can outweigh that state.", "The rest of the states lies in shells that aren't named, such as most elements' outer s, or in no orbital, as between the atoms. Most metals' empty p shells aren't projected on, so their neighbours' counts and shares take in part of that weight.", "These states are calculated without spin–orbit coupling, which would split Pb 6p.", "The remaining notes are on the crystal's structure and ground state.", "In our tests on oxides, the gap in r²SCAN with a U missed measured ones by 0.5 eV on average, and was about as often too wide as too narrow.", "r²SCAN+U can choose the wrong magnetic order, or give one to a crystal that really has none."], "structure": {"cell": {"a": 5.247, "b": 5.46, "c": 8.523, "alpha": 89.46, "beta": 76.08, "gamma": 83.24}, "sites": [["Li", "1a", 0, 0, 0], ["Li", "1a", 0.085, 0.7591, 0.5658], ["Li", "1a", 0.2265, 0.2039, 0.4335], ["Li", "1a", 0.3427, 0.7858, 0.2476], ["Li", "1a", 0.4699, 0.2051, 0.1185], ["Li", "1a", 0.572, 0.5189, 0.5029], ["Li", "1a", 0.6817, 0.6447, 0.9305], ["Li", "1a", 0.8866, 0.3321, 0.6979], ["Pb", "1a", 0.4869, 0.0087, 0.7101], ["Pb", "1a", 0.9397, 0.4762, 0.1696], ["Mn", "1a", 0.2558, 0.5115, 0.8182], ["Mn", "1a", 0.7851, -0.0109, 0.3413], ["O", "1a", 0.0797, 0.8087, 0.8042], ["O", "1a", 0.1145, 0.0984, 0.2102], ["O", "1a", 0.2311, 0.4061, 0.6199], ["O", "1a", 0.3311, 0.5351, 0.0298], ["O", "1a", 0.4569, 0.8921, 0.4629], ["O", "1a", 0.6017, 0.3032, 0.2981], ["O", "1a", 0.5942, 0.591, 0.7281], ["O", "1a", 0.7146, 0.8465, 0.1422], ["O", "1a", 0.8629, 0.1023, 0.5266], ["O", "1a", 0.9439, 0.3544, 0.9261], ["O", "1a", 0.98, 0.6803, 0.3698]], "relaxed_in": "r²SCAN+U (U = 1.7 eV on Mn)", "starting_structure": "a calculated one from the Open Quantum Materials Database"}, "values": {"filled_shells": {"Pb 6s": {"electrons_per_atom": 1.2, "centre_eV": -7.04, "lower_mark_eV": -8.0, "upper_mark_eV": -1.7}, "Pb 6p": {"electrons_per_atom": 1.1, "centre_eV": -3.68, "lower_mark_eV": -5.3, "upper_mark_eV": -1.2}, "Mn 3d": {"electrons_per_atom": 4.8, "centre_eV": -4.12, "lower_mark_eV": -5.7, "upper_mark_eV": -1.4}, "O 2p": {"electrons_per_atom": 5.1, "centre_eV": -2.75, "lower_mark_eV": -4.9, "upper_mark_eV": -1.2}}, "shares_within_0.3_eV_of_the_valence_band_top_percent": {"O 2p": 66, "Pb 6s": 11, "Pb 6p": 10, "Mn 3d": 10, "the rest": 4}, "shares_within_0.3_eV_of_the_conduction_band_bottom_percent": {"Mn 3d": 43, "O 2p": 42, "Pb 6s": 4, "Pb 6p": 3, "the rest": 8}, "shares_of_the_highest_filled_state_percent": {"O 2p": 67, "Pb 6s": 13, "Pb 6p": 10, "Mn 3d": 8, "the rest": 3}, "shares_of_the_lowest_empty_state_percent": {"Mn 3d": 45, "O 2p": 41, "Pb 6p": 3, "Pb 6s": 2, "the rest": 9}}, "ground_state": {"method": "r²SCAN+U", "program": "our DFT code", "energy_above_hull_meV_per_atom": 88, "magnetic_order": "antiferromagnetic"}, "run_times": {"this_property": ["Our DFT code, r²SCAN+U single point with density of states (46 atoms, 75 k-points, 440-point k-mesh for the density of states, spin-polarised): 27 min on 16 vCPUs (Intel Xeon)."]}}